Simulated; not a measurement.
{"formula": "SrAu2Sn2", "space_group": "P4/nmm", "property": "Bader charges", "method": {"name": "r²SCAN, with Bader's analysis of the density", "program": "our DFT code", "known_error": "In our tests on over 100 crystals, our DFT code's and VASP's mean charges of an element differed by 0.01 e in the median, and by about 0.3 e at most, in perchlorates, where our DFT code's match a calculation with all the electrons."}, "notes": ["Sites are numbered by element in the order of the structure's list, and are given only where an element's atoms differ by 0.05 e or more.", "A Bader charge is not an oxidation state: in a salt it's usually smaller, and in an alloy it also counts how the atoms share the space.", "Our own script averages the atoms' charges, and gives any maximum of the density on a bond between two like atoms of a non-metal or metalloid to those atoms.", "Electrons between the atoms, as in an electride, count as an atom's unless the density has a maximum there.", "The values leave out spin–orbit coupling."], "values": {"mean_charges_e": {"Sr": 1.46, "Au": -1.03, "Sn": 0.3}, "charges_of_unlike_sites_e": {"Au1": -0.89, "Au2": -1.16}, "mean_basin_volumes_Å3": {"Sr": 20.5, "Au": 28.3, "Sn": 24.5}}, "structure": {"origin_choice": 2, "cell": {"a": 4.723, "c": 11.295}, "sites": [["Sr", "2c", 0.25, 0.25, 0.2379], ["Au", "2a", 0.75, 0.25, 0], ["Au", "2c", 0.25, 0.25, 0.6355], ["Sn", "2b", 0.75, 0.25, 0.5], ["Sn", "2c", 0.25, 0.25, 0.8729]], "relaxed_in": "r²SCAN", "starting_structure": "a calculated one from the Materials Project"}, "ground_state": {"method": "r²SCAN", "program": "our DFT code", "energy_above_hull_meV_per_atom": 0, "magnetic_order": "none"}, "run_times": {"this_property": ["Our DFT code, r²SCAN single point with Bader charges (10 atoms, 384 k-points): 15 s on 4 vCPUs (AMD EPYC)."]}}